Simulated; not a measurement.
{"formula": "Bi2NiRuO8", "space_group": "Cmmm", "property": "electric field gradients and quadrupole couplings", "method": {"name": "r²SCAN+U (U = 2.4 eV on Ni)", "program": "our DFT code", "known_error": "In our tests on 74 crystals, none a known magnet or with a U, 83 quadrupole couplings lay typically 10% from the measured ones, but small ones can be far off, and in four salts with nearly degenerate d orbitals Fe's Mössbauer splittings were mostly 1.6 to 3 times too large."}, "notes": ["The gradients are for atoms at rest. Vzz is the tensor's principal value of largest size. A coupling is the size of eQVzz/h, for the isotope's tabulated quadrupole moment Q (Stone, IAEA, INDC(NDS)-0833, 2021, and for Bi arXiv:2503.19488). A site's number counts its element's sites in the structure's order. The gradients are calculated with harder PAW data than usual, which can change the gradients at elements other than Bi by about a tenth.", "Spin–orbit coupling is left out, which can move the gradients at and beside Bi. In our tests it moved some heavy elements' by next to nothing, and Bi's in Bi₂Se₃ by over half.", "The gradient at Ni is less sure than the known error says. In our repeats of gradients over 0.3 × 10²¹ V/m² that passed our other checks, our DFT code's and VASP's sizes differed by over a quarter at 17 of 48 sites of Ni and 12 of 44 of Ir, against 4% of all others.", "The gradients are those of the magnetic state, whose order, uneven filling of the orbitals or slight distortion can give a site a gradient or an asymmetry that the structure's symmetry forbids. Where it makes a site's atoms differ, the largest is given. An NQR line leaves out the hyperfine field of that order, which would split it.", "The remaining notes are on the crystal's structure and ground state.", "The magnetic orders were compared without spin–orbit coupling, which is strong on Ru, and can change which is lowest.", "r²SCAN+U can choose the wrong magnetic order, or give one to a crystal that really has none."], "caution": "Some of these results are doubtful; see the notes after them.", "values": {"sites": {"Bi": {"Vzz_1e21_V_per_m2": 20.2, "asymmetry": 0.7, "Vzz_axis": "along b", "isotope": "209Bi", "quadrupole_coupling_size_MHz": 207, "highest_NQR_line_MHz": 33.0}, "Ni": {"Vzz_1e21_V_per_m2": -5.96, "asymmetry": 0.1, "isotope": "61Ni", "quadrupole_coupling_size_MHz": 23.3, "highest_NQR_line_MHz": 11.7}, "Ru": {"Vzz_1e21_V_per_m2": 9.84, "asymmetry": 0.68, "isotope": "101Ru", "quadrupole_coupling_size_MHz": 109, "highest_NQR_line_MHz": 30.5}, "O1": {"Vzz_1e21_V_per_m2": -12.4, "asymmetry": 0.45, "isotope": "17O", "quadrupole_coupling_size_MHz": 7.68, "highest_NQR_line_MHz": 2.22}, "O2": {"Vzz_1e21_V_per_m2": -11.8, "asymmetry": 0.08, "isotope": "17O", "quadrupole_coupling_size_MHz": 7.33, "highest_NQR_line_MHz": 2.2}, "O3": {"Vzz_1e21_V_per_m2": 10.4, "asymmetry": 0.97, "isotope": "17O", "quadrupole_coupling_size_MHz": 6.44, "highest_NQR_line_MHz": 1.71}}}, "structure": {"cell": {"a": 6.623, "b": 6.685, "c": 6.612}, "sites": [["Bi", "4k", 0, 0, 0.246], ["Ni", "2b", 0.5, 0, 0], ["Ru", "2c", 0.5, 0, 0.5], ["O", "4i", 0, 0.2033, 0], ["O", "4j", 0, 0.2071, 0.5], ["O", "8o", 0.3179, 0, 0.2627]], "relaxed_in": "r²SCAN+U (U = 2.4 eV on Ni)", "starting_structure": "a calculated one from the Alexandria database"}, "ground_state": {"method": "r²SCAN+U", "program": "our DFT code", "energy_above_hull_meV_per_atom": 55, "magnetic_order": "antiferromagnetic"}, "notes_on_the_results": {"notes": ["By Löwdin's projections, Bi's p orbital along the axis of Vzz holds 0.53 electrons, and the two across it 0.55 each on average. These counts move charge from anions to cations, so they compare only between sites with like neighbours, and to about 0.03 electron. In our tests an imbalance of under 0.2 electron followed the gradient poorly.", "Where the asymmetry is near 1, Vzz's sign and axis say little.", "The remaining notes are on the crystal's structure and ground state.", "In its magnetic order, a distortion shifts atoms by up to 0.03 Å, which is averaged out in the structure that is given.", "The electrons with a U may settle in several states, and this is the lowest that a search found in this cell.", "The crystal has moments on Ru, which has no U, and in our tests on such compounds so narrow a gap in r²SCAN+U was typically a seventh of HSE06's."]}, "run_times": {"this_property": ["Our DFT code, r²SCAN+U single point with electric field gradients (24 atoms, 140 k-points, spin-polarised, 800 eV cutoff): 58 s on 16 vCPUs (AMD EPYC).", "Our DFT code, r²SCAN+U single point (24 atoms, 140 k-points, spin-polarised): 23 s on 16 vCPUs (AMD EPYC).", "Together these used 22 vCPU-minutes."]}}